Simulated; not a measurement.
{"formula": "La6RhP2S3", "space_group": "C2/m", "property": "relaxed structure and formation energy", "method": {"name": "r²SCAN+rVV10", "program": "dft"}, "notes": ["A learned potential took the relaxation's first steps, and DFT finished it. No distortion of lower symmetry was looked for, except any that an order of spins or orbitals brings, so the crystal may be unstable against one.", "The hull is built from a list of measured and predicted phases of these elements, in the same method. Most of those were relaxed by a learned potential and then loosely by DFT, which in a few left the potential's cell as it was.", "In our tests the cohesive energies of 22 transition metals missed by 0.4 eV per atom on average, and a compound carries its elements' errors in proportion.", "The states at the Fermi level are averaged over about 0.1 eV.", "A label such as La1 counts that element's sites, in the structure's order.", "Our list of phases has no other structure of this formula, so none was compared."], "values": {"formation_energy_eV_per_atom": -1.954, "energy_above_hull_meV_per_atom": 56, "cohesive_energy_eV_per_atom": 5.91, "band_gap_eV": 0.0, "states_at_fermi_level_per_eV_per_atom": 0.43, "unenhanced_sommerfeld_coefficient_mJ_per_K2_per_mol_of_atoms": 1.01, "density_g_per_cm3": 5.75, "volume_Å3_per_atom": 26.33, "magnetic_order": "none", "dimensions_of_bonding": 3, "is_polar": false, "nearest_neighbours_Å": {"La–Rh": 2.89, "La–P": 2.94, "La–S": 2.99}, "neighbours": {"La1": "1 Rh at 2.89 Å, 2 P at 2.96 Å and 3 S (1 at 3.00 and 2 at 3.01 Å)", "La2": "3 P at 2.95 Å and 3 S (2 at 2.99 and 1 at 3.00 Å) [LaP₃S₃ octahedron]", "La3": "1 P at 2.94 Å, 2 Rh at 2.95 Å and 3 S (2 at 3.01 and 1 at 3.02 Å) [LaPS₃, with angles of 88, 89 and 178°]", "Rh": "6 La (2 at 2.89 and 4 at 2.95 Å) [octahedron]", "P": "6 La (1 at 2.94, 3 at 2.95 and 2 at 2.96 Å)", "S1 and S2": "6 La at 2.99 to 3.02 Å"}, "lowest_mixture_of_other_formulas": [{"formula": "La3PS2", "space_group": "Immm", "share_of_atoms": 0.5, "formation_energy_eV_per_atom": -2.296, "structure_is_from": "Alexandria"}, {"formula": "La2PS", "space_group": "R-3m", "share_of_atoms": 0.333, "formation_energy_eV_per_atom": -2.199, "structure_is_by_analogy": true}, {"formula": "LaRh", "space_group": "P6_3/mmc", "share_of_atoms": 0.167, "formation_energy_eV_per_atom": -0.777, "structure_is_from": "Alexandria"}], "energy_above_that_mixture_meV_per_atom": 56}, "structure": {"cell": {"a": 18.284, "b": 4.187, "c": 8.483, "beta": 103.28}, "sites": [["La", "4i", 0.1624, 0, 0.0858], ["La", "4i", 0.1685, 0, 0.5815], ["La", "4i", 0.4993, 0, 0.7543], ["Rh", "2a", 0, 0, 0], ["P", "4i", 0.3341, 0, 0.6651], ["S", "2c", 0, 0, 0.5], ["S", "4i", 0.3311, 0, 0.1658]], "relaxed_in": "r²SCAN+rVV10", "before_relaxation": {"source": "a calculated one from the Alexandria database", "space_group": "C2/m", "cell": {"a": 18.329, "b": 4.195, "c": 8.503, "beta": 103.27}, "sites": [["La", "4i", 0.1634, 0, 0.0867], ["La", "4i", 0.1687, 0, 0.5815], ["La", "4i", 0.4991, 0, 0.7528], ["Rh", "2a", 0, 0, 0], ["P", "4i", 0.334, 0, 0.6652], ["S", "2c", 0, 0, 0.5], ["S", "4i", 0.3314, 0, 0.1662]]}}, "notes_on_the_results": {"notes": ["Through its 2 P and 3 S, La1 shares edges with 8 La, and corners with 9 La (La–P/S–La 87 to 180°). Through its 3 P and 3 S, La2 shares edges with 12 La, and corners with 6 La (La–P/S–La 178 to 180°). Through its 1 P and 3 S, La3 shares edges with 5 La, and corners with 10 La (La–P/S–La 87 to 180°). That count leaves out Rh.", "The formation energy is relative to double hcp La, fcc Rh, black P (measured enthalpies usually start from red P or else from white P, which lies higher) and orthorhombic S₈.", "No lower state came from starting with parallel spins."], "on_the_method": {"known_error": "On compounds with a large volume per atom in our tests, it missed measured formation enthalpies by 0.06 eV per atom and volumes by 1.7% on average. Its competing phases and elements may have used any of our builds. Put on one zero, their energies agreed within 0.13 meV per atom in nine of ten, but about one magnetic run in fifty ended in another state."}}, "run_times": {"relaxation_and_ground_state": ["The learned potential PET-MAD, first guess at the structure, which DFT may not use (12 atoms): 16 s on 4 vCPUs (AMD EPYC).", "r²SCAN+rVV10 single point (12 atoms, 36 k-points, spin-polarised): 24 s on 4 vCPUs (AMD EPYC).", "r²SCAN+rVV10 single point, 4 runs (12 atoms): from 7 s (120 k-points, light settings) to 16 s (288 k-points) on 16 vCPUs (AMD EPYC), summing to 46 s.", "r²SCAN+rVV10 relaxation (12 atoms, 135 k-points, 5 steps): 12 s on 16 vCPUs (AMD EPYC).", "r²SCAN+rVV10 single point with band energies (12 atoms, 160 k-points, bands at 225 k-points): 24 s on 16 vCPUs (AMD EPYC).", "Together these used 25 vCPU-minutes."]}}